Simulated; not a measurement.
{"formula": "BaMg5In2", "space_group": "Immm", "property": "plasma frequency and Fermi velocity", "method": {"name": "r²SCAN", "program": "The DFT code and BoltzTraP2 26.3.1", "known_error": "In our tests on 28 metals, its plasma frequencies missed the measured ones by 13% in the median and were mostly too high, most of all in the magnets Fe and FeSn, at 1.7 and 2.6 times the measured."}, "notes": ["BoltzTraP2 interpolated the bands from 450 irreducible k-points. The sums over the Fermi surface are at 300 K, without spin–orbit coupling. The plasma frequency is Drude's, unscreened. All electrons are taken to have one mean free path λ, which isn't calculated. Correlations that make electrons heavier are left out."], "values": {"plasma_frequency_eV": 4.18, "rms_fermi_velocity_1e5_m_per_s": 7.09, "resistivity_times_mean_free_path_1e-16_ohm_m2": 20.8, "lowest_plasma_frequency_eV": 4.04, "highest_plasma_frequency_eV": 4.26, "resistivity_times_mean_free_path_along_best_axis_1e-16_ohm_m2": 19.9, "resistivity_times_mean_free_path_along_worst_axis_1e-16_ohm_m2": 22.6}, "structure": {"cell": {"a": 4.661, "b": 8.494, "c": 11.216}, "sites": [["Ba", "2a", 0, 0, 0], ["Mg", "2d", 0.5, 0, 0.5], ["Mg", "8l", 0, 0.1809, 0.3504], ["In", "4j", 0.5, 0, 0.2452]], "relaxed_in": "r²SCAN", "starting_structure": "a calculated one from the Alexandria database"}, "ground_state": {"method": "r²SCAN", "program": "dft", "energy_above_hull_meV_per_atom": 12, "magnetic_order": "none"}, "notes_on_the_results": {"notes": ["The plasma frequency is 4.26 eV along a, 4.25 along b and 4.04 along c, with a root mean square of 4.18. On their own k-mesh, these sums have 0.37 states per eV and atom at the Fermi level.", "The resistivity times λ is 19.9 × 10⁻¹⁶ Ω m² along a, 20.2 along b and 22.6 along c, with a harmonic mean of 20.8."]}, "run_times": {"this_property": ["r²SCAN single point with band energies (8 atoms, 288 k-points, bands at 71 k-points): 19 s on 4 vCPUs (AMD EPYC).", "r²SCAN single point with band energies, 4 runs (8 atoms, 288 k-points): from 11 s (bands at 188 k-points) to 18 s (bands at 320 k-points) on 16 vCPUs (AMD EPYC), summing to 57 s.", "BoltzTraP2, band interpolation and Boltzmann transport, 3 runs (8 atoms, 6 bands): from 3 s (71 irreducible k-points) to 5 s (450 irreducible k-points) on 4 vCPUs (AMD EPYC), summing to 13 s.", "Together these used 17 vCPU-minutes."]}}